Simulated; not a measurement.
{"formula": "MgS", "space_group": "Fm-3m", "property": "phonon spectrum", "method": {"name": "harmonic phonons by finite displacements in r²SCAN", "program": "The DFT code for the forces and phonopy 4.13 for the interpolation, with our own scripts for the force constants and sums", "known_error": "In our tests of r²SCAN on insulators without moments, the highest optical frequency at Γ, without any longitudinal shift, was typically 1.3% from the measured one (91 crystals) and the entropy at 298 K 1.2% (62), with nine in ten within about 6 and 4%, but one soft polar mode was 30% too low."}, "notes": ["The force constants are from frozen waves at 19 distinct wavevectors, on a superlattice that is at least 20 Å across.", "The LO–TO splitting is from Born charges and ε∞ found by perturbation theory with r²SCAN.", "The optical frequencies at Γ are without the shift of the longitudinal modes.", "The sums over the modes are given whether or not the crystal survives to each temperature, and leave out anharmonicity and thermal expansion.", "An instability between the calculated wavevectors could be missed, as could a weak one to a uniform strain.", "The Debye temperature is that of a Debye spectrum with the same mean frequency, and can lie far from the usual one, which rests on the sound waves.", "The dispersion's lines are in the reciprocal axes of the conventional cell, and run from Γ up to the wave that doubles the primitive cell. A point with * is interpolated, which is least sure for the lowest branches, and can make a real mode imaginary. At ζ = 0 the longitudinal modes have their shift for that direction.", "The remaining notes are on the crystal's structure and ground state.", "The gap in r²SCAN is typically 20 to 30% too narrow, by our tests."], "caution": "The crystal's structure or ground state is in some doubt; see the notes after the results.", "structure": {"cell": {"a": 5.204}, "sites": [["Mg", "4a", 0, 0, 0], ["S", "4b", 0.5, 0.5, 0.5]], "relaxed_in": "r²SCAN", "starting_structure": "a measured one from the Crystallography Open Database"}, "values": {"has_imaginary_modes": false, "highest_frequency_cm-1": 407, "optical_frequencies_at_gamma_cm-1": [236, 236, 236], "highest_longitudinal_frequency_at_gamma_cm-1": 407, "frequencies_at_zone_boundary_cm-1": {"X": [136, 136, 197, 265, 265, 306], "L": [181, 181, 200, 200, 305, 367]}, "dispersion_cm-1": {"(ζ, 0, 0)": {"ζ = 0": [0, 0, 0, 236, 236, 407], "ζ = 1/4": [71, 71, 117, 241, 241, 384], "ζ = 1/2": [115, 115, 214, 251, 251, 324], "ζ = 3/4": [133, 133, 233, 261, 261, 289], "ζ = 1": [136, 136, 197, 265, 265, 306]}, "(ζ, ζ, 0)": {"ζ = 0": [0, 0, 0, 236, 236, 407], "ζ = 1/4": [98, 101, 160, 226, 245, 390], "ζ = 1/2": [166, 181, 200, 260, 269, 328], "ζ = 3/4": [160, 191, 220, 242, 286, 296], "ζ = 1": [136, 136, 197, 265, 265, 306]}, "(ζ, ζ, ζ)": {"ζ = 0": [0, 0, 0, 236, 236, 407], "ζ = 1/8*": [61, 61, 107, 232, 232, 403], "ζ = 1/4": [116, 116, 200, 228, 228, 397], "ζ = 3/8*": [158, 158, 215, 215, 271, 380], "ζ = 1/2": [181, 181, 200, 200, 305, 367]}}, "density_of_states": {"bin_width_cm-1": 25, "percent_of_modes": [0, 0, 1, 1, 2, 7, 11, 14, 12, 14, 13, 12, 5, 3, 3, 2, 0]}, "mean_frequency_cm-1": 228, "mean_frequency_by_element_cm-1": {"Mg": 224, "S": 232}, "debye_temperature_of_the_mean_frequency_K": 437, "widest_gap_cm-1": 0, "zero_point_energy_meV_per_atom": 42.4, "vibrational_free_energy_meV_per_atom": {"50 K": 42, "100 K": 41, "200 K": 29, "298 K": 8, "600 K": -99, "1000 K": -299}, "vibrational_entropy_J_per_K_mol_atoms": {"50 K": 0.8, "100 K": 5.4, "200 K": 16.5, "298 K": 25.0, "600 K": 41.5, "1000 K": 54.0}, "isochoric_heat_capacity_J_per_K_mol_atoms": {"50 K": 2.8, "100 K": 11.4, "200 K": 19.9, "298 K": 22.4, "600 K": 24.3, "1000 K": 24.7}, "isochoric_specific_heat_at_298_K_J_per_g_K": 0.796, "mean_on_site_force_constant_N_per_m": {"Mg": 78, "S": 109}, "rms_displacement_along_one_axis_at_298_K_Å": {"Mg": 0.094, "S": 0.08}, "rms_displacement_along_one_axis_at_0_K_Å": {"Mg": 0.059, "S": 0.05}}, "measured": ["The measured heat capacity is 22.8 J/(K·mol of atoms), at 298 K (quoted by the CRC Handbook of Chemistry and Physics, 2000).", "The measured standard entropy is 25.15 J/(K·mol of atoms), at 298 K (quoted by the CRC Handbook of Chemistry and Physics, 2000).", "The measured highest infrared-active phonon that isn't an LO mode is 240 cm⁻¹, by infrared spectroscopy (quoted by Chmeruk and Núñez-Valdez, arXiv:2212.11645, 2022).", "A measured heat capacity is at constant pressure, and so tends to lie above one at constant volume. It also includes any share of the spins and of the conduction electrons.", "A measured entropy includes any share of the spins and of the conduction electrons, and what expansion adds, which a value at a fixed volume leaves out.", "A measured frequency includes anharmonicity, which a harmonic one leaves out, and a mode that the measurement doesn't see can lie higher.", "Measured: heat capacity 45.58 J/(mol K) (298 K).", "Measured: heat capacity 45.6 J/(mol K) (298 K).", "Measured: heat capacity 45.6 J/(mol K) (298.15 K, evaluated compilation).", "Measured: highest zone-centre phonon 240 cm⁻¹ (infrared spectroscopy).", "Measured: standard entropy 50.3 J/(mol K) (niningerite, 298.15 K).", "Measured: standard entropy 25.16 J/(K·mol of atoms) (298.15 K).", "Measured: standard entropy 50 J/(mol K) (298 K).", "Measured: zone-centre LO phonon 430 cm⁻¹ (NaCl type)."], "ground_state": {"method": "r²SCAN", "program": "dft", "energy_above_hull_meV_per_atom": 0, "magnetic_order": "none"}, "notes_on_the_results": {"notes": ["The zone's boundary is listed only where a wave doubles the cell. The softest mode there has 63% of its kinetic energy on Mg and 37% on S, and moves the atoms mostly across the wavevector. Mg moves furthest.", "The spectrum has no gap wider than 6 cm⁻¹.", "The remaining notes are on the crystal's structure and ground state.", "Learned potentials relaxed some other structures of this formula and put them higher, and DFT didn't calculate them, so one may still be lower."]}, "run_times": {"this_property": ["r²SCAN single point, 29 runs: from 1 s (2 atoms, 8×8×8 k-mesh) to 44 s (16 atoms, 64 k-points) on 4 vCPUs, summing to 11 min.", "r²SCAN DFPT permittivity and Born charges with their ground state (2 atoms, 6×6×6 k-mesh, 6×6×6 k-mesh for the field's response in a reduced basis): 7 s on 4 vCPUs (AMD EPYC).", "phonopy, phonon spectrum and thermal properties from given force constants (2 atoms): 7 s on 4 vCPUs (AMD EPYC).", "phonopy, phonon density of states from given force constants (2 atoms): 6 s on 4 vCPUs (AMD EPYC).", "phonopy, phonon dispersion from given force constants (2 atoms): 5 s on 4 vCPUs (AMD EPYC).", "Together these used 45 vCPU-minutes."]}}